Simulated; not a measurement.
{"formula": "ZnFeO(AsO4)", "space_group": "P2_12_12_1", "property": "relaxed structure and formation energy", "method": {"name": "r²SCAN+U (U = 2.5 eV on Fe)", "program": "dft", "known_error": "On oxides and halides with a U in our tests, it missed measured formation enthalpies by 0.03 eV per atom and volumes by 1% on average. Its competing phases and elements may have used any of our builds. Put on one zero, their energies agreed within 0.13 meV per atom in nine of ten, but about one magnetic run in fifty ended in another state."}, "notes": ["DFT took every step of the relaxation. No distortion of lower symmetry was looked for, except any that an order of spins or orbitals brings, so the crystal may be unstable against one.", "The hull is built from a list of measured and predicted phases of these elements, in the same method. Most of those were relaxed by a learned potential and then loosely by DFT, which in a few left the potential's cell as it was.", "The energies of the metals with a U, and of O₂, F₂ and Cl₂, each have a shift that is fitted to measured formation enthalpies.", "A label such as O1 counts that element's sites, in the structure's order.", "The formation energy is relative to hcp Zn, Fe's fitted energy, black As (not its usual form) and O₂'s fitted energy.", "In our tests on oxides, the gap in r²SCAN with a U missed measured ones by 0.5 eV on average, and was about as often too wide as too narrow.", "r²SCAN+U can choose the wrong magnetic order, or give one to a crystal that really has none."], "values": {"formation_energy_eV_per_atom": -1.563, "energy_above_hull_meV_per_atom": 55, "band_gap_eV": 2.52, "gap_is_direct": true, "least_direct_gap_eV": 2.52, "density_g_per_cm3": 4.5, "volume_Å3_per_atom": 12.74, "magnetic_order": "antiferromagnetic", "kind_of_order_is_decided_in_this_method": true, "net_moment_μB_per_formula_unit": 0.0, "dimensions_of_bonding": 3, "is_polar": false, "nearest_neighbours_Å": {"As–O": 1.67, "Fe–O": 1.88, "Zn–O": 1.88}, "neighbours": {"Zn": "4 O (2 at 1.88, 1 at 2.10 and 1 at 2.16 Å) [ZnO₄, with angles of 80 to 151°]", "Fe": "6 O at 1.88 to 2.12 Å [FeO₆ octahedron, uneven bonds, angles 79 to 100°]", "As": "4 O at 1.67 to 1.71 Å [AsO₄ tetrahedron]", "O1": "2 Fe at 1.88 and 1.97 Å and 1 Zn at 1.88 Å", "O2": "1 As at 1.70 Å and 2 Fe at 2.04 and 2.12 Å", "O3": "1 As at 1.67 Å and 1 Zn at 1.88 Å (As–O–Zn 122°)", "O4 and O5": "1 As at 1.69 to 1.71 Å, 1 Fe at 2.08 to 2.10 Å and 1 Zn at 2.10 to 2.16 Å"}, "shortest_distances_of_other_pairs_Å": {"Zn–Fe": 2.96, "Fe–Fe": 3.05}, "lowest_mixture_of_other_formulas": [{"formula": "Zn3(AsO4)2", "space_group": "P2_1/c", "share_of_atoms": 0.542, "formation_energy_eV_per_atom": -1.62, "structure_is_from": "the Materials Project"}, {"formula": "Fe4O3(AsO4)2", "space_group": "P-1", "share_of_atoms": 0.354, "formation_energy_eV_per_atom": -1.589, "structure_is_from": "the Materials Project"}, {"formula": "Fe2O3", "space_group": "R-3c", "share_of_atoms": 0.104, "formation_energy_eV_per_atom": -1.703, "structure_is_from": "the Materials Project"}], "energy_above_that_mixture_meV_per_atom": 55, "lower_form_from_a_second_start": {"space_group": "Pmc2_1", "cell": {"a": 6.051, "b": 8.127, "c": 8.38}, "sites": [["Zn", "2a", 0, 0.0364, 0], ["Zn", "2b", 0.5, 0.4225, 0.1945], ["Fe", "4c", 0.2495, 0.2597, 0.7031], ["As", "2a", 0, 0.4029, 0.043], ["As", "2b", 0.5, 0.0624, 0.374], ["O", "2a", 0, 0.1736, 0.5925], ["O", "2a", 0, 0.2253, 0.1419], ["O", "2a", 0, 0.3541, 0.8443], ["O", "2b", 0.5, 0.1563, 0.5562], ["O", "2b", 0.5, 0.1958, 0.2239], ["O", "2b", 0.5, 0.3629, 0.7963], ["O", "4c", 0.2309, 0.4848, 0.5786], ["O", "4c", 0.2715, 0.0602, 0.86]]}}, "structure": {"cell": {"a": 6.099, "b": 8.106, "c": 8.248}, "sites": [["Zn", "4a", 0.1005, 0.155, 0.182], ["Fe", "4a", 0.2396, 0.7512, 0.0074], ["As", "4a", 0.0116, 0.0845, 0.8176], ["O", "4a", 0.0055, 0.1481, 0.3992], ["O", "4a", 0.0151, 0.3942, 0.597], ["O", "4a", 0.0617, 0.2209, 0.9653], ["O", "4a", 0.222, 0.6367, 0.7793], ["O", "4a", 0.2265, 0.0694, 0.6863]], "relaxed_in": "r²SCAN+U (U = 2.5 eV on Fe)", "before_relaxation": {"source": "a calculated one from the Materials Project", "space_group": "P2_1", "cell": {"a": 6.2, "b": 8.12, "c": 8.418, "beta": 90.04}, "sites": [["Zn", "2a", 0.0503, 0, 0.0629], ["Zn", "2a", 0.4452, 0.3873, 0.5614], ["Fe", "2a", 0.2458, 0.4459, 0.2448], ["Fe", "2a", 0.2599, 0.9526, 0.745], ["As", "2a", 0.0147, 0.1036, 0.4262], ["As", "2a", 0.4896, 0.2957, 0.9253], ["O", "2a", 0.0061, 0.0573, 0.8484], ["O", "2a", 0.0097, 0.7948, 0.6643], ["O", "2a", 0.0496, 0.9571, 0.2811], ["O", "2a", 0.2189, 0.5628, 0.4685], ["O", "2a", 0.2382, 0.1048, 0.5485], ["O", "2a", 0.2649, 0.2984, 0.046], ["O", "2a", 0.2767, 0.8362, 0.97], ["O", "2a", 0.4561, 0.4384, 0.7785], ["O", "2a", 0.4886, 0.602, 0.1634], ["O", "2a", 0.4991, 0.3394, 0.346]]}}, "notes_on_the_results": {"notes": ["The crystal's relaxation began in space group P2_1 with 32 atoms in the primitive cell, and ended within 0.03 Å of the higher symmetry of space group P2_12_12_1.", "Through its 4 O, Zn shares an edge with 1 Fe, and corners with 2 Fe and 3 As. Through its 6 O, Fe shares edges with 1 Zn and 2 Fe, and corners with 2 Zn and 4 As. Through its 4 O, As shares corners with 3 Zn and 4 Fe.", "Started from a learned potential's guess instead, DFT relaxes the crystal into another form, with space group Pmc2_1 and 12.88 Å³ per atom, which is 22 meV per atom lower, and which the energy above the hull doesn't count. That form is antiferromagnetic, with moments of up to 3.91 μB within atomic spheres.", "Neighbours in that form: Zn1 and Zn2 have 4 O at 1.86 to 2.04 Å [ZnO₄, with angles of 83 to 146°]. Fe has 6 O at 1.90 to 2.13 Å [FeO₆ octahedron, uneven bonds, angles 81 to 101°]. As1 and As2 have 4 O at 1.66 to 1.71 Å [AsO₄ tetrahedron, angles 106 to 113°]. O1 and O6 have 1 Zn at 1.87 to 1.94 Å and 2 Fe at 1.90 Å. O2 and O5 have 1 As at 1.66 Å and 1 Zn at 1.86 to 1.94 Å (As–O–Zn 112 to 138°). O3 and O4 have 1 As at 1.71 Å and 2 Fe at 2.07 to 2.13 Å. O7 and O8 have 1 As at 1.70 to 1.71 Å, 1 Zn at 2.03 to 2.04 Å and 1 Fe at 2.09 to 2.11 Å. The shortest Zn–Fe distance is 2.99 Å and Fe–Fe 3.02 Å.", "The other values and the later notes are of the crystal, and not of that form.", "No other structure of this formula was found to lie lower.", "Occupations of the d shells' natural orbitals, out of 1 for each spin, with U = 2.5 eV on Fe: Fe, majority 1.00 × 2, 0.99 × 2, 0.98 and minority 0.29, 0.19, 0.14, 0.10, 0.06.", "The band gap is direct, at the zone-boundary point k = (0.5, 0.5, 0.5). The valence bands are as high at the zone-boundary point k = (0.5, 0, 0), to within 0.01 eV. The conduction bands are as low at the zone-boundary point k = (0.5, 0, 0.5), to within 0.01 eV. Here k is in the reciprocal axes of the conventional cell."]}, "run_times": {"relaxation_and_ground_state": ["The learned potential PET-OMat, first guess at the structure, which DFT may not use (32 atoms): 27 s on 4 vCPUs (AMD EPYC).", "r²SCAN+U single point, 44 runs (spin-polarised): from 9 s (32 atoms, 24 k-points, light settings) to 50 s (32 atoms, 96 k-points) on 16 vCPUs (AMD EPYC), summing to 15 min.", "r²SCAN+U single point, 4 runs (32 atoms, 24 k-points): from 23 s (light settings) to 83 s (spin-polarised) on 4 vCPUs (AMD EPYC), summing to 2.6 min.", "r²SCAN+U relaxation, 9 runs (32 atoms, spin-polarised): from 26 s (24 k-points, 5 steps) to 5.0 min (48 k-points, 14 steps) on 16 vCPUs (AMD EPYC), summing to 12 min.", "r²SCAN+U search for the lowest filling of the orbitals, 2 runs (32 atoms, 8 k-points, spin-polarised, light settings): 95 s to 2.1 min each on 4 vCPUs (AMD EPYC).", "r²SCAN+U single point with band energies, 2 runs (32 atoms, 96 k-points, spin-polarised): 46 s (bands at 16 k-points) and 54 s (bands at 48 k-points) on 16 vCPUs (AMD EPYC).", "Together these used 8.1 vCPU-hours."]}}